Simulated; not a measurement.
{"series": "elimination from an adsorbed fragment, as the crystal changes (reaction: SiH₂* → Si* + H₂(g); face: (001)-2×1; cover of the other sites: none; site: the two atoms of one dimer, bridged)", "what_changes": "the crystal", "about": "These values are gathered from the members' own records, and the series may have further members that aren't given here. A pair of members is compared in the methods that have both. The methods disagree on it if two put it in opposite orders, each by more than any stated margin, and it's otherwise too close to tell if one is within that margin. Signs are counted likewise. A percentage is null where the mean size is within the margin. Agreement between methods doesn't show that they're right.", "quantities": [{"quantity": "the largest rise on the whole way from the reactants to the products, any desorption included, in eV", "methods_and_checks": ["Plane-wave PAW DFT on slabs in the DFT code, with no zero-point terms. A learned potential proposed the structures, r²SCAN+rVV10 converged them, and any other method is a single point on those. This sort of step hasn't been checked against measurements. Where 17 of our saddles' energies from the gas were set against experiments, mostly for small molecules on silicon and metals, r²SCAN+rVV10 was off by 0.38 eV on average (70% of their mean size), and too low in 16. On the same structures the error was 0.30 eV (55%) in rev-vdW-DF2, 0.28 eV (51%) in RPBE. RPBE has no dispersion term, so can put a state that dispersion binds, as it does a large adsorbed molecule, far too high. The methods' agreement is therefore also counted without it."], "members": [{"member": "Ge, bridging the two atoms of one dimer (Ge and Ge)", "note": "Its own record lists a doubt. One of its bonds parts where no saddle was located, so its value may be too low.", "r²SCAN+rVV10": 1.73, "HSE06-D3(BJ)": 1.69, "rev-vdW-DF2": 1.57, "RPBE": 1.61}, {"member": "Si, bridging the two atoms of one dimer (Si and Si)", "note": "Its own record lists a doubt.", "r²SCAN+rVV10": 1.78, "HSE06-D3(BJ)": 1.72, "rev-vdW-DF2": 1.56, "RPBE": 1.59}], "agreement": {"margin": 0.03, "all methods but RPBE": {"on_each_member's_sign": {"agree": 2, "disagree": 0}, "on_each_pair's_order": {"agree": 0, "disagree": 0, "too_close_to_tell": 1}}, "all methods": {"on_each_member's_sign": {"agree": 2, "disagree": 0}, "on_each_pair's_order": {"agree": 0, "disagree": 0, "too_close_to_tell": 1}}, "HSE06-D3(BJ) against r²SCAN+rVV10": {"on_each_member's_sign": {"agree": 2, "disagree": 0}, "on_each_pair's_order": {"agree": 0, "disagree": 0, "too_close_to_tell": 1}, "mean_difference": -0.05, "mean_absolute_difference_as_percent_of_the_mean_size": 2.8, "mean_absolute_difference_in_changes_between_members_as_percent_of_their_mean_size": 40.0}, "rev-vdW-DF2 against r²SCAN+rVV10": {"on_each_member's_sign": {"agree": 2, "disagree": 0}, "on_each_pair's_order": {"agree": 0, "disagree": 0, "too_close_to_tell": 1}, "mean_difference": -0.19, "mean_absolute_difference_as_percent_of_the_mean_size": 10.8, "mean_absolute_difference_in_changes_between_members_as_percent_of_their_mean_size": 120.0}, "RPBE against r²SCAN+rVV10": {"on_each_member's_sign": {"agree": 2, "disagree": 0}, "on_each_pair's_order": {"agree": 0, "disagree": 0, "too_close_to_tell": 1}, "mean_difference": -0.155, "mean_absolute_difference_as_percent_of_the_mean_size": 8.8, "mean_absolute_difference_in_changes_between_members_as_percent_of_their_mean_size": 140.0}}}, {"quantity": "the reaction energy, in eV", "methods_and_checks": ["Plane-wave PAW DFT on slabs in the DFT code, with no zero-point terms. A learned potential proposed the structures, r²SCAN+rVV10 converged them, and any other method is a single point on those. This sort of step hasn't been checked against measurements. Where 17 of our saddles' energies from the gas were set against experiments, mostly for small molecules on silicon and metals, r²SCAN+rVV10 was off by 0.38 eV on average (70% of their mean size), and too low in 16. On the same structures the error was 0.30 eV (55%) in rev-vdW-DF2, 0.28 eV (51%) in RPBE. RPBE has no dispersion term, so can put a state that dispersion binds, as it does a large adsorbed molecule, far too high. The methods' agreement is therefore also counted without it."], "members": [{"member": "Ge, bridging the two atoms of one dimer (Ge and Ge)", "note": "Its own record lists a doubt.", "r²SCAN+rVV10": 1.41, "HSE06-D3(BJ)": 1.36, "rev-vdW-DF2": 1.02, "RPBE": 0.96}, {"member": "Si, bridging the two atoms of one dimer (Si and Si)", "note": "Its own record lists a doubt.", "r²SCAN+rVV10": 1.74, "HSE06-D3(BJ)": 1.73, "rev-vdW-DF2": 1.4, "RPBE": 1.33}], "agreement": {"margin": 0.03, "all methods but RPBE": {"on_each_member's_sign": {"agree": 2, "disagree": 0}, "on_each_pair's_order": {"agree": 1, "disagree": 0}}, "all methods": {"on_each_member's_sign": {"agree": 2, "disagree": 0}, "on_each_pair's_order": {"agree": 1, "disagree": 0}}, "HSE06-D3(BJ) against r²SCAN+rVV10": {"on_each_member's_sign": {"agree": 2, "disagree": 0}, "on_each_pair's_order": {"agree": 1, "disagree": 0}, "mean_difference": -0.03, "mean_absolute_difference_as_percent_of_the_mean_size": 1.9, "mean_absolute_difference_in_changes_between_members_as_percent_of_their_mean_size": 12.1}, "rev-vdW-DF2 against r²SCAN+rVV10": {"on_each_member's_sign": {"agree": 2, "disagree": 0}, "on_each_pair's_order": {"agree": 1, "disagree": 0}, "mean_difference": -0.365, "mean_absolute_difference_as_percent_of_the_mean_size": 23.2, "mean_absolute_difference_in_changes_between_members_as_percent_of_their_mean_size": 15.2}, "RPBE against r²SCAN+rVV10": {"on_each_member's_sign": {"agree": 2, "disagree": 0}, "on_each_pair's_order": {"agree": 1, "disagree": 0}, "mean_difference": -0.43, "mean_absolute_difference_as_percent_of_the_mean_size": 27.3, "mean_absolute_difference_in_changes_between_members_as_percent_of_their_mean_size": 12.1}}}]}